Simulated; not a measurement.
{"series": "Al(CH3)3* + NiCl2* → Al(CH3)3Cl* + NiCl*, on the clean faces of conductors", "what_changes": "the face", "about": "These values are gathered from the members' own records, and the series may have further members that aren't given here. A pair of members is compared in the methods that have both. The methods disagree on it if two put it in opposite orders, each by more than any stated margin, and it's otherwise too close to tell if one is within that margin. Signs are counted likewise. A percentage is null where the mean size is within the margin. Agreement between methods doesn't show that they're right.", "quantities": [{"quantity": "the reaction's energy, in eV", "methods_and_checks": ["Plane-wave PAW DFT. rev-vdW-DF2 made the structures and vibrations, from starts that learned potentials proposed, and r²SCAN+rVV10, optB88-vdW and RPBE are single points on those structures. optB88-vdW is close kin to rev-vdW-DF2, so their agreement shows little, and RPBE has no dispersion, so it binds large fragments too weakly. A star marks what is adsorbed. Each fragment is alone in its cell on a clean face, where a film that grows is crowded and rough. Energies are electronic, with no zero-point energy unless they say so. Against 9 binding energies of H, O and small molecules on Ru, Rh and Ir, derived from measurements, the mean absolute error was 0.33 eV (29% of the mean size) in rev-vdW-DF2, 0.49 (43%) in r²SCAN+rVV10, 0.33 (29%) in optB88-vdW and 0.29 (25%) in RPBE. In rev-vdW-DF2, all of them were too strong. RPBE's error is mostly that of NH₃ and two alkanes, which it binds too weakly or not at all. In rev-vdW-DF2, 7 differences between them of over 0.2 eV (0.61 on average) were 25% off, and 100% had the right sign. So rev-vdW-DF2 missed our pass mark (0.2 eV and 25%, with differences under 50% off and 85% right in sign). Trends between faces are barely tested. No measured case had a halogen, a precursor or a large ligand, or was on Mo or a compound. In all 26 whole reactions that were checked against tabulated enthalpies (of metal halides, carbonyls and RuO₄), all four methods put the way from the gaseous precursor to the film too far uphill, by a mean 1.6 to 1.9 eV a molecule (47% to 57% of the mean size). Their spread doesn't show this error, and how it's shared among the steps is unknown."], "members": [{"member": "Ni(111)", "note": "Al(CH3)3Cl* is 0.83 eV higher in rev-vdW-DF2 in the lowest pose found with no bond past the usual limit.", "rev-vdW-DF2": 0.23, "r²SCAN+rVV10": 0.12, "optB88-vdW": 0.27, "RPBE": 0.3}, {"member": "NiAl(100)", "rev-vdW-DF2": 0.07, "r²SCAN+rVV10": 0.16, "optB88-vdW": 0.03, "RPBE": 0.13}, {"member": "NiAl(110)", "rev-vdW-DF2": 0.38, "r²SCAN+rVV10": 0.51, "optB88-vdW": 0.28, "RPBE": 0.14}, {"member": "Ni₂Al₃(10-11)", "rev-vdW-DF2": 0.07, "r²SCAN+rVV10": 0.18, "optB88-vdW": 0.0, "RPBE": -0.08}]}, {"quantity": "the barrier, as the rise from the reactants to the highest of them, the top and the products, in eV"}]}